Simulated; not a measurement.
{"formula": "Zr10AuBi6", "space_group": "P-31m", "property": "relaxed structure and formation energy", "method": {"name": "r²SCAN", "program": "dft", "known_error": "On compounds other than oxides and halides in our tests, it missed measured formation enthalpies by 0.06 eV per atom and volumes by 1.6% on average. Its competing phases and elements may have used any of our builds. Put on one zero, their energies agreed within 0.13 meV per atom in nine of ten, but about one magnetic run in fifty ended in another state."}, "notes": ["A learned potential took the relaxation's first steps, and DFT finished it. No distortion of lower symmetry was looked for, except any that an order of spins or orbitals brings, so the crystal may be unstable against one.", "The hull is built from a list of measured and predicted phases of these elements, in the same method. Most of those were relaxed by a learned potential and then loosely by DFT, which in a few left the potential's cell as it was.", "In our tests the cohesive energies of 22 transition metals missed by 0.4 eV per atom on average, and a compound carries its elements' errors in proportion.", "Without spin–orbit coupling, which lowers free atoms of Tl, Pb, Bi and Po, the cohesive energy is too high.", "The states at the Fermi level are averaged over about 0.1 eV.", "A label such as Zr1 counts that element's sites, in the structure's order.", "The formation energy is relative to ω-Zr (lower in r²SCAN than its usual form), fcc Au and rhombohedral Bi.", "Our list of phases has no other structure of this formula, so none was compared."], "structure": {"cell": {"a": 8.776, "c": 5.936}, "sites": [["Zr", "2c", "1/3", "2/3", 0], ["Zr", "2d", "1/3", "2/3", 0.5], ["Zr", "6k", 0.2634, 0, 0.2635], ["Au", "1a", 0, 0, 0], ["Bi", "6k", 0.3848, 0, 0.7558]], "relaxed_in": "r²SCAN", "before_relaxation": {"source": "a guess, made by putting other elements into another crystal's structure, and relaxing or resizing it with learned potentials", "space_group": "P-31m", "cell": {"a": 8.748, "c": 5.992}, "sites": [["Zr", "2c", "1/3", "2/3", 0], ["Zr", "2d", "1/3", "2/3", 0.5], ["Zr", "6k", 0.2608, 0, 0.2723], ["Au", "1a", 0, 0, 0], ["Bi", "6k", 0.385, 0, 0.7576]]}}, "values": {"formation_energy_eV_per_atom": -0.479, "energy_above_hull_meV_per_atom": 20, "cohesive_energy_eV_per_atom": 4.83, "band_gap_eV": 0.0, "states_at_fermi_level_per_eV_per_atom": 0.67, "unenhanced_sommerfeld_coefficient_mJ_per_K2_per_mol_of_atoms": 1.58, "density_g_per_cm3": 9.91, "volume_Å3_per_atom": 23.29, "magnetic_order": "none", "formation_energy_with_spin_orbit_eV_per_atom": -0.449, "band_gap_with_spin_orbit_eV": 0.0, "states_at_fermi_level_with_spin_orbit_per_eV_per_atom": 0.69, "dimensions_of_bonding": 3, "is_polar": false, "nearest_neighbours_Å": {"Zr–Au": 2.79, "Zr–Zr": 2.97, "Zr–Bi": 2.99}, "neighbours": {"Zr1": "8 Zr (2 at 2.97 and 6 at 3.63 Å) and 6 Bi at 3.09 Å", "Zr2": "8 Zr (2 at 2.97 and 6 at 3.56 Å) and 6 Bi at 3.12 Å", "Zr3": "1 Au at 2.79 Å, 5 Bi at 2.99 to 3.20 Å and 6 Zr (2 at 3.56, 2 at 3.63 and 2 at 3.64 Å)", "Au": "6 Zr at 2.79 Å [octahedron]", "Bi": "9 Zr at 2.99 to 3.20 Å and 1 Bi at 3.53 Å"}, "shortest_distances_of_other_pairs_Å": {"Au–Bi": 3.68}, "lowest_mixture_of_other_formulas": [{"formula": "Zr5AuBi3", "space_group": "P6_3/mcm", "share_of_atoms": 0.529, "formation_energy_eV_per_atom": -0.552, "structure_is_by_analogy": true}, {"formula": "Zr10Bi7", "space_group": "P-31m", "share_of_atoms": 0.25, "formation_energy_eV_per_atom": -0.463, "structure_is_by_analogy": true}, {"formula": "Zr2Bi", "space_group": "I4/mmm", "share_of_atoms": 0.221, "formation_energy_eV_per_atom": -0.416, "structure_is_by_analogy": true}], "energy_above_that_mixture_meV_per_atom": 20}, "notes_on_the_results": {"notes": ["The values with spin–orbit coupling rest on a further run, with no atom moved. All the others leave it out. In our tests on four compounds of Pb, formation energies lay 0.12 eV per atom below measured enthalpies on average without the coupling, and 0.03 below with it. The coupling's change in the states at the Fermi level is only rough, above all near a band's edge, since its tetrahedra aren't corrected for the bands' curvature.", "The relaxed crystal is itself among the listed phases, one built by analogy with a form of Zr₁₀HgBi₆.", "No lower state came from starting with parallel or opposed spins."]}, "run_times": {"relaxation_and_ground_state": ["The learned potential PET-MAD, first guess at the structure, which DFT may not use (17 atoms): 13 s on 4 vCPUs (AMD EPYC).", "r²SCAN single point, 2 runs (17 atoms): 16 s (96 k-points, light settings) and 40 s (36 k-points, spin-polarised) on 4 vCPUs (AMD EPYC).", "r²SCAN single point, 9 runs: from 10 s (17 atoms, 96 k-points, spin-polarised, light settings) to 23 s (34 atoms, 48 k-points, spin-polarised, light settings) on 16 vCPUs (AMD EPYC), summing to 2.5 min.", "r²SCAN relaxation (17 atoms, 96 k-points, 7 steps): 15 s on 16 vCPUs (AMD EPYC).", "r²SCAN single point with band energies (17 atoms, 175 k-points, bands at 90 k-points): 23 s on 16 vCPUs (AMD EPYC).", "r²SCAN single point with density of states (17 atoms, 80 k-points, 640-point k-mesh for the density of states): 21 s on 16 vCPUs (AMD EPYC).", "r²SCAN+SOC single point with density of states (17 atoms, 80 k-points, 640-point k-mesh for the density of states): 75 s on 16 vCPUs (AMD EPYC).", "Together these used 80 vCPU-minutes."]}}